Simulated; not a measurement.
{"formula": "Cs2HgPdCl6", "space_group": "I4/mmm", "property": "Seebeck coefficient against doping and temperature", "of": {"carriers": "holes"}, "method": {"name": "Boltzmann equation at a constant relaxation time, on r²SCAN's bands with spin–orbit coupling and without rVV10", "program": "The DFT code and BoltzTraP2 26.3.1", "known_error": "In our only tests with gaps over 1 eV in r²SCAN, on three oxides and TiCoSb, whose gaps reach 2.2 eV, it fell short of all 14 measured coefficients, typically by a third."}, "notes": ["BoltzTraP2 interpolated the bands from 174 k-points that symmetry leaves distinct, and misses further points near the edges by about 1 meV.", "Each mass is that of one parabolic band with as many holes and the same conductivity or Seebeck coefficient. Those are of the holes alone, and count the undoped crystal's own among them.", "The values without an axis are for grains of all orientations side by side.", "While one sign of carrier conducts, the coefficient depends on how the relaxation time changes with energy, and not on its length. The second set of values has scattering in proportion to the density of states, which in doped crystals missed measurements by more, nearly always falling short, and sometimes had the wrong sign.", "Doping only moves the Fermi level in the static crystal's bands, which is crude at 10²¹ per cm³. Phonon drag and polarons are left out, and whether the crystal can be so doped or so heated isn't calculated.", "The remaining notes are on the crystal's structure and ground state.", "In our tests on compounds of Rh, Ir, Pd, Pt or Au with oxygen or a halogen, the gap in r²SCAN+rVV10 was typically 30 to 50% narrower than HSE06's, which may itself be too wide."], "caution": "Some of these results are doubtful; see the notes after them.", "values": {"net_doping_per_cm3": [1e+18, 1e+19, 1e+20, 1e+21], "seebeck_coefficient_microvolt_per_K": {"300 K": [588, 390, 202, 81], "600 K": [688, 490, 295, 121], "900 K": [528, 527, 333, 138]}, "seebeck_coefficient_with_scattering_by_density_of_states_microvolt_per_K": {"300 K": [533, 336, 154, 32], "600 K": [632, 435, 242, 91], "900 K": [501, 488, 295, 120]}, "seebeck_coefficient_by_axis_microvolt_per_K": {"a": {"300 K": [608, 410, 218, 55], "600 K": [680, 482, 285, 95], "900 K": [458, 510, 316, 118]}, "c": {"300 K": [575, 378, 191, 100], "600 K": [693, 495, 302, 136], "900 K": [574, 538, 343, 149]}}, "conductivity_over_relaxation_time_1e18_per_ohm_m_s": {"300 K": [0.025, 0.24, 2.3, 21], "600 K": [0.022, 0.22, 2.1, 20], "900 K": [0.026, 0.2, 1.9, 18]}, "conductivity_over_relaxation_time_by_axis_1e18_per_ohm_m_s": {"a": {"300 K": [0.014, 0.14, 1.4, 13], "600 K": [0.013, 0.13, 1.3, 11], "900 K": [0.015, 0.11, 1.1, 9.2]}, "c": {"300 K": [0.045, 0.45, 4.2, 37], "600 K": [0.039, 0.39, 3.8, 37], "900 K": [0.046, 0.36, 3.6, 35]}}, "undoped_seebeck_coefficient_microvolt_per_K": {"600 K": -71, "900 K": -1}, "undoped_seebeck_coefficient_with_scattering_by_density_of_states_microvolt_per_K": {"600 K": -64, "900 K": 8}, "undoped_seebeck_coefficient_by_axis_microvolt_per_K": {"a": {"600 K": -71, "900 K": -141}, "c": {"600 K": -70, "900 K": 109}}, "undoped_conductivity_over_relaxation_time_1e18_per_ohm_m_s": {"600 K": 0.00028, "900 K": 0.017}, "undoped_conductivity_over_relaxation_time_by_axis_1e18_per_ohm_m_s": {"a": {"600 K": 0.00016, "900 K": 0.011}, "c": {"600 K": 0.00051, "900 K": 0.028}}, "undoped_carriers_of_each_sign_per_cm3": {"600 K": 6000000000000000.0, "900 K": 4.2e+17}, "fermi_level_below_the_valence_band_top_eV": {"300 K": [-0.11, -0.05, 0.02, 0.15], "600 K": [-0.29, -0.17, -0.04, 0.13], "900 K": [-0.47, -0.3, -0.12, 0.1]}, "conductivity_mass_in_electron_masses": {"300 K": [1.1, 1.2, 1.2, 1.3], "600 K": [1.3, 1.3, 1.3, 1.4], "900 K": [1.4, 1.4, 1.5, 1.6]}, "seebeck_mass_in_electron_masses": {"300 K": [2.1, 2.1, 2.1, 2.8], "600 K": [2.3, 2.3, 2.3, 2.3], "900 K": [2.1, 2.1, 2.0, 1.8]}, "highest_power_factor_over_relaxation_time_1e10_W_per_m_K2_s": {"300 K": 14, "600 K": 30, "900 K": 37}, "doping_at_that_power_factor_per_cm3": {"300 K": 1e+21, "600 K": 7e+20, "900 K": 6e+20}, "seebeck_coefficient_at_that_power_factor_microvolt_per_K": {"300 K": 81, "600 K": 151, "900 K": 181}, "with_a_coefficient_of_at_least_100_microvolt_per_K": {"highest_power_factor_over_relaxation_time_1e10_W_per_m_K2_s": {"300 K": 12}, "doping_at_that_power_factor_per_cm3": {"300 K": 5e+20}, "seebeck_coefficient_at_that_power_factor_microvolt_per_K": {"300 K": 100}}, "gap_of_these_bands_eV": 1.11}, "structure": {"cell": {"a": 7.387, "c": 10.592}, "sites": [["Cs", "4d", 0, 0.5, 0.25], ["Hg", "2a", 0, 0, 0], ["Pd", "2b", 0, 0, 0.5], ["Cl", "4e", 0, 0, 0.2225], ["Cl", "8h", 0.2775, 0.2775, 0]], "relaxed_in": "r²SCAN+rVV10", "starting_structure": "a measured one from the Crystallography Open Database"}, "ground_state": {"method": "r²SCAN+rVV10", "program": "dft", "energy_above_hull_meV_per_atom": 0, "magnetic_order": "none"}, "notes_on_the_results": {"notes": ["The undoped crystal's own electrons and holes change the coefficient by 10 μV/K or more up to 10¹⁸ per cm³ at 900 K, and the second set's often at heavier doping and lower temperature too. Those values hang on the gap, and on giving electrons and holes the same relaxation time. r²SCAN usually makes a gap too narrow. HSE06 gives these bands a gap of 2.15 eV.", "The bands have a gap of 1.11 eV, against a gap of 1.12 eV without spin–orbit coupling.", "Within 0.3 eV of their top, the valence bands have maxima at a point near k = (0, 0, 0.28) (2 valleys) and at the zone-boundary point k = (0.5, 0.5, 0.5) (2 valleys, 0.16 eV lower). Here k is in the reciprocal axes of the conventional cell. Valleys with a barrier of under 15 meV between them count as one.", "The undoped values hang on the gap, and the coefficient above all on the assumption that electrons and holes have the same relaxation time. At 900 K the two sets disagree even in its sign, so the bands alone don't settle it. At 600 K they hold only for a perfect crystal, since a real one's defects can outnumber so few carriers. At 600 K the coefficient can be tens of μV/K off, since the sums count no state over 18 kT from the Fermi level. At 300 K the gap is too wide for the sums to give them.", "The highest power factor is sought among the dopings of 10¹⁷ to 10²¹ per cm³ that give the coefficient the carriers' own sign, and leave the Fermi level within 0.5 eV of the gap. At 300 K it is still rising at one of those limits. At 300 K its coefficient is under 100 μV/K in size, so the carriers' own conduction of heat would leave a poor thermoelectric."]}, "run_times": {"this_property": ["r²SCAN single point, 2 runs (10 atoms): 6 s (3×3×3 k-mesh) and 13 s (5×5×5 k-mesh) on 4 vCPUs (AMD EPYC).", "r²SCAN single point with band energies, 3 runs (10 atoms, 3×3×3 k-mesh): from 8 s (bands at 12 k-points) to 15 s (bands at 37 k-points) on 4 vCPUs (AMD EPYC), summing to 34 s.", "r²SCAN+SOC single point with band energies, 3 runs (10 atoms, 3×3×3 k-mesh): from 9 s (bands at 18 k-points) to 24 s (bands at 85 k-points) on 16 vCPUs (AMD EPYC), summing to 56 s.", "BoltzTraP2, band interpolation and Boltzmann transport (10 atoms, 6 bands, 174 irreducible k-points): 4 s on 4 vCPUs (AMD EPYC).", "BoltzTraP2, band interpolation and search for valleys (10 atoms, 6 bands, 174 irreducible k-points): 3 s on 4 vCPUs (AMD EPYC).", "Together these used 19 vCPU-minutes."]}}